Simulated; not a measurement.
{"title": "The residual resistivity of Ta (bcc) with Mo on sites of Ta, 3.0 for each 100 of all its sites", "composition, at.%": {"Ta": 97.0, "Mo": 3.0}, "the perfect crystal": "Ta (bcc), Im-3m (229)", "series": ["The residual resistivity of Ta (bcc) with Mo on sites of Ta", "The residual resistivity of Ta (bcc) with defects, about 3 for each 100 of all the crystal's sites", "The residual resistivity of metals with Mo on sites of the host, about 3 for each 100 of all the crystal's sites"], "method": "The Kubo–Greenwood formula, summed by our own script on the levels and velocities of plane-wave PAW DFT in VASP 6.6.1, in r²SCAN, PBEsol and LDA, all on structures that PBEsol relaxed at 400 eV on 2×2×2 k-points. Each method has one self-consistent run on each cell, on 8 other inequivalent k-points, at 400 eV, with a Gaussian smearing of 0.1 eV and the PBE PAW datasets Mo and Ta. The runs have no spin, and no moments were tried. A periodic cell conducts perfectly by itself, so each one's conductivity, as a mean over directions, was summed with an added scattering rate η of 0.1 to 0.5 eV (a Lorentzian's half width), and fitted to 1/(ρ + aη) + cη. The result is the cells' mean ρ, and the extrapolation is our own. The atoms are at rest, so it leaves out phonons, as well as grain boundaries, surfaces, spin–orbit coupling and localisation beyond the cell.", "structures found by": "Three supercells of different shapes each had 200 Ta sites. In each, 6 random Ta atoms were replaced by Mo. Each cell was shaken and relaxed on the learned potential PET-MAD, and PBEsol then relaxed its atoms and its cell. The disorder is frozen in, and wasn't annealed. We didn't calculate whether the crystal would hold so much, or would hold it in this form, so a real film may instead have other defects, clusters or a second phase.", "our tests": "We compared about 680 of our results with about 3 defects for each 100 sites, in PBEsol, with the dilute limit by another method and program, which they needn't match exactly. In hosts with ample carriers, about 530 defects with no spin gave a median of 0.99 times that limit, with four fifths between 0.78 and 1.22 times, and all between 0.3 and 2.5. Another 70 weak scatterers, whose limit is under 5 µΩ·cm, gave 0.8 to 2.3 times, and 34 that were run with spin 0.2 to 1.9. In semimetals and other hosts with few carriers, 46 gave 0.1 to 3.3 times. That leaves out the cases that we call unresolved and ten whose guests lay in another place, and no larger amount was compared. The functionals share these errors, so their spread is no bound on them.", "lab check": "This method narrowly passed its lab check on crystals. r²SCAN (or PBEsol, for three with moments) was off by a factor of 1.32 on average, where our limit for passing is 1.35, against the measured residual resistivities of 21 crystals with 2 to 26% of vacancies or solutes. It gave 0.6 to 1.3 times the measured value, but 3.5 times for one nitride whose perfect crystal is unstable. It put in the right order all ten pairs that differ only in amount, and whose measured values differ by over 20%. None had interstitials or exchanged atoms, and none was of NiAl, TiN, Ru, Mo, Rh or Ir.", "doubts": ["Spin–orbit coupling, which these values lack, raised the resistivity of a lone defect of their sort by 17% in our other runs."], "results": {"r²SCAN": {"the residual resistivity, in µΩ·cm": 2.5, "the same from each cell alone, µΩ·cm": [2.4, 2.7, 2.5], "the same from η of 0.2 to 0.6 eV, µΩ·cm": 2.7, "the same for the perfect crystal, which should give zero, µΩ·cm": 0.0, "states at the Fermi level, per eV and atom": 1.2, "the perfect crystal's states there": 1.2}, "PBEsol": {"the residual resistivity, in µΩ·cm": 2.6, "the same from each cell alone, µΩ·cm": [2.4, 3.0, 2.2], "the same from η of 0.2 to 0.6 eV, µΩ·cm": 2.8, "the same for the perfect crystal, which should give zero, µΩ·cm": 0.0, "states at the Fermi level, per eV and atom": 1.2, "the perfect crystal's states there": 1.3}, "LDA": {"the residual resistivity, in µΩ·cm": 2.5, "the same from each cell alone, µΩ·cm": [2.4, 3.0, 2.1], "the same from η of 0.2 to 0.6 eV, µΩ·cm": 2.7, "the same for the perfect crystal, which should give zero, µΩ·cm": 0.0, "states at the Fermi level, per eV and atom": 1.2, "the perfect crystal's states there": 1.3}}, "the methods' range, as % of their mean": 4, "the resistivity over the number of defects for each 100 of all the sites, µΩ·cm": {"r²SCAN": 0.83, "PBEsol": 0.87, "LDA": 0.83}, "each element's rough share of the states at the Fermi level within the atoms' spheres, in r²SCAN, %": {"Ta": 98, "Mo": 2}, "the relaxed cells, in PBEsol": {"density, g/cm³": 17.0, "the perfect crystal's density, g/cm³": 17.1, "swelling over the perfect crystal with as many sites, % by volume (unsure by 0.5 points or more)": -0.4, "the largest principal strain of any cell against the perfect crystal, at equal volumes, % (unsure by up to 2 points)": 0.3, "rms move of the atoms from their sites, Å": 0.03, "shortest and typical distance from an atom of the first element to the nearest of the second, Å": {"Mo–Mo": [2.79, 4.69], "Mo–Ta": [2.75, 2.77], "Ta–Ta": [2.79, 2.82]}}, "the first cell": {"vectors, Å": [[-3.267, -6.537, -13.069], [3.252, -13.083, 6.542], [-14.712, -1.652, 4.912]], "atoms, Å": [["Mo", -8.18, -11.45, -4.89], ["Mo", -9.82, -16.36, 0.01], ["Mo", -4.92, -11.45, 1.64], ["Mo", -13.07, -6.55, 3.28], ["Mo", -9.8, -3.28, 3.27], ["Mo", -8.19, -1.66, 1.65], ["Ta", -9.79, -19.64, -3.27], ["Ta", -8.18, -17.97, -4.89], ["Ta", -6.55, -16.35, -6.53], ["Ta", -6.6, -19.66, -3.27], ["Ta", -4.93, -18.0, -4.89], ["Ta", -3.29, -16.36, -6.53], ["Ta", -1.64, -14.71, -8.16], ["Ta", -1.65, -17.99, -4.89], ["Ta", -14.71, -14.73, -4.89], ["Ta", -13.09, -13.09, -6.53], ["Ta", -14.72, -18.01, -1.62], ["Ta", -13.07, -16.37, -3.25], ["Ta", -11.44, -14.71, -4.89], ["Ta", -9.79, -13.05, -6.51], ["Ta", -8.19, -11.44, -8.2], ["Ta", -6.53, -9.81, -9.8], ["Ta", -4.89, -8.18, -11.44], ["Ta", -13.07, -19.64, 0.01], ["Ta", -11.41, -17.97, -1.59], ["Ta", -9.82, -16.35, -3.28], ["Ta", -8.18, -14.74, -4.89], ["Ta", -6.58, -13.05, -6.5], ["Ta", -4.91, -11.45, -8.16], ["Ta", -3.27, -9.81, -9.8], ["Ta", -8.21, -17.97, -1.6], ["Ta", -6.55, -16.36, -3.24], ["Ta", -4.93, -14.71, -4.89], ["Ta", -3.28, -13.09, -6.53], ["Ta", -1.64, -11.45, -8.16], ["Ta", -4.93, -18.01, -1.63], ["Ta", -3.29, -16.36, -3.25], ["Ta", -1.65, -14.72, -4.89], ["Ta", -0.01, -16.36, -3.26], ["Ta", -16.34, -9.83, -6.53], ["Ta", -14.67, -8.22, -8.19], ["Ta", -14.72, -11.47, -4.88], ["Ta", -13.09, -9.84, -6.5], ["Ta", -11.47, -8.23, -8.16], ["Ta", -14.71, -14.73, -1.62], ["Ta", -13.07, -13.1, -3.24], ["Ta", -11.48, -11.46, -4.89], ["Ta", -9.79, -9.85, -6.51], ["Ta", -8.19, -8.18, -8.17], ["Ta", -6.54, -6.54, -9.8], ["Ta", -13.11, -16.37, 0.02], ["Ta", -11.41, -14.75, -1.6], ["Ta", -9.78, -13.06, -3.28], ["Ta", -6.58, -9.84, -6.51], ["Ta", -4.91, -8.18, -8.16], ["Ta", -3.26, -6.54, -9.8], ["Ta", -11.42, -17.97, 1.61], ["Ta", -8.21, -14.74, -1.6], ["Ta", -6.59, -13.06, -3.28], ["Ta", -4.89, -11.45, -4.9], ["Ta", -3.27, -9.8, -6.53], ["Ta", -16.35, -9.82, -3.25], ["Ta", -8.21, -17.97, 1.61], ["Ta", -6.53, -16.36, 0.0], ["Ta", -4.93, -14.71, -1.63], ["Ta", -3.28, -13.09, -3.26], ["Ta", -1.64, -11.45, -4.89], ["Ta", -3.28, -16.36, 0.0], ["Ta", -1.65, -14.71, -1.62], ["Ta", -0.01, -13.09, -3.26], ["Ta", -0.01, -16.35, 0.01], ["Ta", -14.71, -8.19, -4.89], ["Ta", -13.07, -6.59, -6.54], ["Ta", -14.71, -11.46, -1.61], ["Ta", -13.08, -9.82, -3.25], ["Ta", -11.43, -8.19, -4.89], ["Ta", -9.83, -6.55, -6.54], ["Ta", -13.08, -13.1, 0.02], ["Ta", -11.44, -11.46, -1.62], ["Ta", -9.78, -9.85, -3.28], ["Ta", -8.19, -8.15, -4.9], ["Ta", -6.54, -6.55, -6.54], ["Ta", -4.9, -4.91, -8.17], ["Ta", -13.08, -16.37, 3.28], ["Ta", -11.42, -14.76, 1.62], ["Ta", -9.82, -13.07, 0.01], ["Ta", -8.17, -11.45, -1.59], ["Ta", -6.58, -9.84, -3.29], ["Ta", -4.92, -8.19, -4.89], ["Ta", -3.27, -6.54, -6.53], ["Ta", -9.81, -16.37, 3.31], ["Ta", -8.21, -14.75, 1.61], ["Ta", -6.53, -13.07, 0.03], ["Ta", -4.93, -11.45, -1.66], ["Ta", -3.27, -9.8, -3.26], ["Ta", -1.63, -8.17, -4.89], ["Ta", -6.57, -16.36, 3.27], ["Ta", -4.92, -14.75, 1.64], ["Ta", -3.31, -13.06, 0.03], ["Ta", -1.65, -11.45, -1.62], ["Ta", -14.72, -11.46, 1.65], ["Ta", -1.66, -14.71, 1.64], ["Ta", -0.01, -13.09, 0.01], ["Ta", 1.63, -14.72, 1.65], ["Ta", -16.33, -6.55, -3.26], ["Ta", -14.71, -8.19, -1.62], ["Ta", -13.07, -6.55, -3.26], ["Ta", -13.08, -9.81, 0.02], ["Ta", -11.43, -8.18, -1.63], ["Ta", -9.82, -6.54, -3.26], ["Ta", -8.18, -4.92, -4.9], ["Ta", -13.08, -13.11, 3.28], ["Ta", -11.45, -11.46, 1.65], ["Ta", -9.82, -9.81, 0.02], ["Ta", -8.17, -8.19, -1.62], ["Ta", -6.55, -6.55, -3.26], ["Ta", -4.91, -4.91, -4.89], ["Ta", -11.45, -14.74, 4.93], ["Ta", -9.81, -13.1, 3.29], ["Ta", -8.21, -11.46, 1.65], ["Ta", -6.52, -9.85, 0.04], ["Ta", -4.92, -8.19, -1.63], ["Ta", -3.28, -6.55, -3.26], ["Ta", -1.63, -4.9, -4.89], ["Ta", -9.81, -16.37, 6.57], ["Ta", -8.17, -14.72, 4.92], ["Ta", -6.53, -13.07, 3.25], ["Ta", -3.31, -9.84, 0.03], ["Ta", -1.64, -8.18, -1.62], ["Ta", -4.92, -14.72, 4.88], ["Ta", -3.31, -13.06, 3.24], ["Ta", -1.62, -11.45, 1.64], ["Ta", -0.01, -9.81, 0.01], ["Ta", -1.67, -14.71, 4.91], ["Ta", -0.02, -13.09, 3.28], ["Ta", -13.08, -13.1, 6.55], ["Ta", -14.71, -4.92, -1.62], ["Ta", -14.68, -8.16, 1.68], ["Ta", -13.06, -6.54, -0.01], ["Ta", -11.43, -4.91, -1.62], ["Ta", -13.08, -9.85, 3.29], ["Ta", -11.48, -8.15, 1.68], ["Ta", -9.82, -6.54, 0.02], ["Ta", -8.18, -4.91, -1.62], ["Ta", -6.54, -3.27, -3.26], ["Ta", -11.44, -11.47, 4.92], ["Ta", -9.82, -9.82, 3.29], ["Ta", -8.17, -8.19, 1.64], ["Ta", -6.56, -6.54, 0.01], ["Ta", -4.93, -4.9, -1.62], ["Ta", -3.28, -3.27, -3.27], ["Ta", -11.46, -14.73, 8.19], ["Ta", -9.81, -13.1, 6.56], ["Ta", -8.17, -11.47, 4.91], ["Ta", -6.52, -9.85, 3.26], ["Ta", -4.92, -8.15, 1.64], ["Ta", -3.28, -6.55, 0.0], ["Ta", -1.67, -4.9, -1.63], ["Ta", -8.18, -14.76, 8.22], ["Ta", -6.53, -13.13, 6.59], ["Ta", -4.92, -11.46, 4.94], ["Ta", -3.31, -9.84, 3.24], ["Ta", -1.65, -8.18, 1.63], ["Ta", 0.02, -6.51, -0.02], ["Ta", -3.31, -13.12, 6.57], ["Ta", -1.67, -11.46, 4.91], ["Ta", -0.02, -9.81, 3.27], ["Ta", -0.02, -13.08, 6.54], ["Ta", 1.62, -11.45, 4.91], ["Ta", -14.68, -4.95, 1.68], ["Ta", -11.44, -4.91, 1.7], ["Ta", -9.79, -3.26, 0.02], ["Ta", -13.08, -9.83, 6.55], ["Ta", -11.48, -8.16, 4.89], ["Ta", -9.78, -6.58, 3.29], ["Ta", -8.21, -4.91, 1.67], ["Ta", -6.59, -3.24, 0.04], ["Ta", -11.44, -11.46, 8.18], ["Ta", -9.81, -9.82, 6.54], ["Ta", -8.16, -8.19, 4.91], ["Ta", -6.55, -6.54, 3.28], ["Ta", -4.92, -4.9, 1.63], ["Ta", -3.28, -3.27, 0.0], ["Ta", -1.64, -1.64, -1.63], ["Ta", -9.8, -13.09, 9.83], ["Ta", -8.18, -11.47, 8.18], ["Ta", -6.56, -9.82, 6.54], ["Ta", -4.91, -8.18, 4.91], ["Ta", -3.28, -6.54, 3.27], ["Ta", -1.64, -4.91, 1.63], ["Ta", 0.03, -3.3, -0.02], ["Ta", -1.66, -8.18, 4.9], ["Ta", -0.02, -6.55, 3.27], ["Ta", -13.1, -3.26, 3.28], ["Ta", -13.08, -6.55, 6.57], ["Ta", -11.45, -4.93, 4.87], ["Ta", -8.21, -4.88, 4.88], ["Ta", -6.56, -3.24, 3.24], ["Ta", -4.89, -1.64, 1.63], ["Ta", -14.72, -21.27, -1.61]]}, "run_times": ["relaxations with the learned potential PET-MAD, and not DFT, 4 runs (200 atoms): 23 to 104 s each on 4 vCPUs (AMD EPYC, Intel Xeon).", "PBEsol relaxation, in VASP, 8 runs (200 atoms): 259 to 1,651 s each on 32 vCPUs (AMD EPYC, Intel Xeon).", "r²SCAN single point with optical matrix elements, in VASP, 6 runs (200 atoms): 2,026 to 6,454 s each on 32 vCPUs (AMD EPYC, Intel Xeon).", "PBEsol single point with optical matrix elements, in VASP, 6 runs (200 atoms): 925 to 2,278 s each on 32 vCPUs (AMD EPYC, Intel Xeon).", "LDA single point with optical matrix elements, in VASP, 6 runs (200 atoms): 1,363 to 2,785 s each on 32 vCPUs (AMD EPYC, Intel Xeon)."]}